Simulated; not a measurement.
{"formula": "BiOS", "space_group": "I4/mmm", "property": "dielectric response", "method": {"name": "r²SCAN perturbation theory for the field, and r²SCAN+rVV10 finite displacements for the vibrations, at 0 K", "program": "dft", "known_error": "In our tests of r²SCAN on salts of Pb or Bi, without spin–orbit coupling, the static permittivity was typically 17% from the measured one and up to 68% (12 crystals), and no electronic permittivity under 10 was compared with a measurement."}, "notes": ["The indices and the reflectance, at normal incidence, hold well below the gap and above the vibrations, and the polarisability is by Clausius and Mossotti's relation. A single permittivity is a mean over directions, and the single index and the reflectance follow from the mean electronic permittivity. The principal indices are listed lowest first, and the birefringence is their spread.", "Tensors have x along a and y in the plane of a and b, and a Born tensor is that of the atom at its site's listed position, with a row for each direction of the field.", "The listed frequencies are harmonic, at Γ and transverse, with each degenerate set given once. Stability away from Γ wasn't calculated.", "The remaining notes are on the crystal's structure and ground state.", "Without spin–orbit coupling, the gap in r²SCAN+rVV10 of a compound of Pb, Bi or Po can be far wider than the real one, as it is in PbTe and Bi₂Te₃.", "With spin–orbit coupling a gap in r²SCAN+rVV10 is usually too narrow, so it needn't be nearer the real one than the gap without."], "caution": "Some of these results are doubtful; see the notes after them.", "values": {"static_permittivity": 55.8, "electronic_permittivity": 8.9, "ionic_permittivity": 46.9, "refractive_index": 2.98, "principal_refractive_indices": [2.842, 3.05, 3.05], "birefringence": 0.208, "reflectance_below_the_gap": 0.248, "electronic_polarisability_Å3_per_formula_unit": 9.66, "static_permittivity_tensor": [[75.1, 0, 0], [0, 75.1, 0], [0, 0, 17.1]], "electronic_permittivity_tensor": [[9.3, 0, 0], [0, 9.3, 0], [0, 0, 8.08]], "born_charges_e": [{"site": "Bi", "mean": 5.47, "tensor": [[6.08, 0, 0], [0, 6.08, 0], [0, 0, 4.25]]}, {"site": "O", "mean": -3.61, "tensor": [[-3.78, 0, 0], [0, -3.78, 0], [0, 0, -3.29]]}, {"site": "S", "mean": -1.86, "tensor": [[-2.31, 0, 0], [0, -2.31, 0], [0, 0, -0.95]]}], "infrared_active_frequencies_cm-1": [98, 137, 254, 427], "permittivity_that_each_adds": [38.3, 1.94, 5.57, 1.08], "other_optical_frequencies_cm-1": [58, 127, 156, 366, 422, 520], "highest_polar_longitudinal_frequency_cm-1": 510}, "structure": {"cell": {"a": 3.915, "c": 14.578}, "sites": [["Bi", "4e", 0, 0, 0.1629], ["O", "4d", 0, 0.5, 0.25], ["S", "4e", 0, 0, 0.4291]], "relaxed_in": "r²SCAN+rVV10", "starting_structure": "a calculated one from the Alexandria database"}, "ground_state": {"method": "r²SCAN+rVV10", "program": "dft", "energy_above_hull_meV_per_atom": 81, "magnetic_order": "none"}, "notes_on_the_results": {"notes": ["The least direct gap is only 1.19 eV in r²SCAN+rVV10, whose gaps are usually too narrow, and spin–orbit coupling is left out, so the electronic permittivity and the figures that follow from it may be far off.", "Of the 46.9 that the ions add to the mean permittivity, 38.3 comes from the vibration at 98 cm⁻¹ (kinetic energy 75% S and 17% Bi) and 5.57 from that at 254 cm⁻¹ (86% O and 12% S). The polar vibrations' mean frequency, weighted by what each adds and taken over inverse squares, is 106 cm⁻¹.", "The lowest optical vibration's kinetic energy is 97% Bi, and the highest one's 100% S.", "The structure's symmetry forbids piezoelectricity."]}, "run_times": {"this_property": ["r²SCAN+rVV10 finite-difference Γ-point phonons with their ground state (6 atoms, 243 k-points): 24 s on 16 vCPUs (AMD EPYC).", "r²SCAN DFPT permittivity and Born charges with their ground state (6 atoms, 243 k-points, 1,125-point k-mesh for the density and further k-points of its own for the field's response): 30 s on 16 vCPUs (AMD EPYC).", "Together these used 14 vCPU-minutes."]}}